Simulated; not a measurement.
{"material": "amorphous SiO₂/largely crystalline HfO₂ with an oxide layer of 75% Ce and 25% Ga", "family": "dipole layers between amorphous silica and largely crystalline hafnia", "design": {"dopant": "Ce", "codopant": "Ga", "share": 25}, "added_cations_1e14_per_cm2": {"Ce": 5.44, "Ga": 1.81}, "method": "Learned potentials made this structure. NEP89 quenched the two films, and PET-MAD relaxed them, and then, with every mass set to 25 u, melted the middle of the stack at 5000 K, held it at 3200 K for 4.5 ps, cooled it to 1400 K in 9 ps and then to 100 K, and relaxed it. r²SCAN at 500 eV (PAW, Γ point, dipole correction) then relaxed it for up to 12 steps, towards 0.12 eV/Å. Atoms tagged 0 stayed where the potentials put them, and those tagged 2 moved as one body. The undoped stacks' and crystalline oxides' values were calculated beforehand in the DFT code, with the same PAW files. A threshold shift is the vacuum step of a blank, which is the same stack with a layer of HfO₂, less this stack's.", "check_against_measurements": "This method missed its check: for six elements, differences between mean shifts were 0.32 V off, where 0.25 was allowed and predicting no change gives 0.44. That supports a large change's direction, and not its size. The other quantities are unchecked. No measured shift was compared for Ce. No measured shift was compared for Ga.", "limits": "There is no silicon channel, gate metal or fixed charge, and the layer was put at the interface by hand. The potentials have no explicit long-range electrostatics. PET-MAD's energies favour large dipoles more than r²SCAN's do, so it probably exaggerates differences between layers. The slab's free faces can set its gap. The melt's height is fixed by an assumed volume for each oxide, which the added thickness mostly repeats.", "note": "This is one small glass. Its step scatters from glass to glass by 0.6 to 1.2 V, depending on the layer, so only the mean of many is a prediction. A state's shares are as the DFT code divides it among the atoms, and another division would give other shares.", "zero_of_the_shifts": "The blank only adds HfO₂ to HfO₂, which should shift nothing, yet its vacuum step lies 0.26 ± 0.05 V from that of the stack with no layer, for an unknown cause. So the zero of these shifts is unsure by about that much, and those from the blank were mostly more negative than the measured ones.", "threshold_shift_of_all_cells_V": {"mean": -0.463, "standard_error": 0.065, "cells": 123, "mean_from_the_stack_with_no_layer": -0.201}, "r2SCAN": {"vacuum_step_hafnia_less_silica_eV": -0.902, "slab_gap_eV": 0.983, "highest_filled_state_shares": {"O": 0.96, "Si": 0.0, "Hf": 0.04, "Ce": 0.0, "Ga": 0.0}, "lowest_empty_state_shares": {"O": 0.05, "Si": 0.0, "Hf": 0.0, "Ce": 0.95, "Ga": 0.0}, "threshold_shift_V": -1.022, "largest_force_left_eV_per_angstrom": 0.056, "dopants": {"Ce": {"effective_coordination_number": 5.12, "oxygen_bond_angstrom": 2.234, "share_of_its_oxygens_on_Si": 0.38, "share_of_its_oxygens_on_Hf": 0.54}, "Ga": {"effective_coordination_number": 3.92, "oxygen_bond_angstrom": 1.838, "share_of_its_oxygens_on_Si": 0.43, "share_of_its_oxygens_on_Hf": 0.57}}, "Si_O_Si_bridges": 41, "oxygens_on_one_Si": 14, "O_O_bonds": 0}, "structure_from_the_learned_potentials": {"cell_angstrom": [10.5, 10.5, 29.0], "elements": "O O O O O Si O Si O O O O Si O Si O Si O Si O O O O Si O Si Si Si O Si O O O Si O Si Si O Si Si O O Si O O Si O Si O O O O O O O Si Si O O O O Si O O O O O O Si O O Si O O O O Hf O Hf Hf Hf Hf O O O O O O O Hf O O O O O O Hf O Hf Hf O O O O O O Hf O O O O Hf O Hf O O O Hf O Hf O O O O Hf O O O O O Hf Hf Hf O O Hf Hf O O Hf O Hf Hf Hf O O O Ce O O O O Ce O O O Ce O Ce O Ga Ce O Ga O Ce O", "tags": "11101000101010011001111111101001000111111101001000110011101000000100001011211122222121222121112122121111212211212121222222112212221211111211211211111111111111111111111", "positions_angstrom": [[4.431, 1.784, 10.408], [2.431, 7.992, 10.032], [3.501, 6.257, 11.998], [7.817, 4.798, 7.973], [0.754, 1.456, 15.485], [1.522, 1.25, 6.222], [5.402, 3.393, 7.716], [4.64, 0.647, 6.354], [7.16, 10.151, 12.989], [2.52, 8.545, 5.402], [3.996, 4.72, 9.757], [1.077, 5.396, 6.703], [4.64, 0.458, 9.508], [9.558, 6.74, 7.934], [8.636, 4.002, 6.817], [8.158, 9.893, 10.626], [2.776, 6.993, 13.258], [3.071, 0.876, 6.108], [10.462, 2.067, 8.576], [3.347, 8.492, 13.575], [1.188, 7.426, 12.827], [7.574, 6.685, 9.744], [3.687, 1.682, 15.512], [10.062, 7.489, 13.02], [9.45, 1.07, 9.321], [5.104, 1.443, 14.764], [8.219, 9.645, 14.128], [1.106, 8.886, 6.12], [9.564, 6.37, 14.078], [4.436, 5.568, 5.721], [0.708, 10.421, 5.66], [0.627, 2.909, 9.797], [4.964, 9.688, 5.72], [10.241, 6.297, 6.515], [1.336, 2.779, 5.617], [6.842, 9.582, 11.467], [3.217, 4.871, 11.19], [9.48, 1.2, 12.13], [4.822, 2.401, 11.89], [9.5, 0.301, 10.777], [3.746, 3.614, 12.092], [9.659, 5.077, 9.865], [2.011, 4.146, 6.249], [0.308, 9.838, 10.803], [1.316, 8.785, 7.746], [4.153, 4.334, 8.201], [1.61, 4.872, 11.028], [5.995, 3.208, 6.192], [0.04, 7.7, 5.737], [4.352, 5.691, 7.342], [9.261, 7.283, 11.642], [5.598, 10.499, 15.443], [7.597, 3.036, 6.086], [9.241, 5.176, 5.848], [3.164, 10.233, 9.368], [0.188, 4.182, 10.7], [7.712, 6.845, 11.344], [9.753, 3.099, 7.558], [6.658, 7.999, 11.753], [5.626, 4.54, 5.327], [3.855, 8.33, 7.641], [4.02, 8.399, 6.011], [4.667, 7.1, 5.275], [5.421, 1.825, 5.588], [1.115, 1.322, 7.767], [5.569, 10.053, 10.534], [2.792, 3.655, 7.602], [5.012, 0.698, 7.938], [2.661, 8.774, 8.664], [3.067, 4.83, 5.207], [2.913, 6.058, 14.531], [8.626, 5.834, 8.903], [5.62, 9.307, 18.014], [7.04, 5.173, 14.876], [2.138, 2.105, 23.792], [10.376, 3.354, 17.531], [4.04, 10.421, 19.377], [2.047, 3.359, 19.38], [7.388, 8.503, 23.364], [2.136, 5.917, 22.269], [0.387, 8.504, 23.367], [0.388, 3.253, 23.367], [7.388, 7.03, 21.976], [8.852, 3.271, 19.83], [0.387, 9.755, 21.782], [0.288, 0.786, 17.902], [0.388, 1.782, 21.977], [5.638, 7.358, 23.791], [0.388, 4.504, 21.784], [5.304, 7.246, 18.594], [9.135, 9.797, 23.738], [2.434, 7.404, 16.817], [1.952, 5.742, 20.234], [3.074, 10.255, 17.504], [9.136, 2.105, 23.79], [5.538, 5.74, 20.124], [3.888, 8.503, 23.368], [7.386, 1.78, 21.976], [7.196, 9.906, 16.867], [5.637, 5.916, 22.269], [2.178, 4.248, 16.629], [7.721, 1.196, 17.67], [3.759, 5.716, 18.431], [8.635, 9.037, 17.86], [2.137, 7.356, 23.793], [9.061, 0.569, 20.168], [5.636, 0.667, 22.266], [9.137, 7.356, 23.792], [7.267, 6.79, 18.645], [8.496, 0.25, 15.294], [3.885, 4.503, 21.786], [0.293, 10.268, 19.564], [7.387, 9.754, 21.781], [2.072, 7.108, 18.808], [3.885, 9.753, 21.783], [5.793, 0.588, 20.142], [2.135, 9.798, 23.741], [2.136, 0.668, 22.267], [0.388, 7.031, 21.978], [9.137, 0.668, 22.266], [5.637, 2.107, 23.791], [5.636, 4.548, 23.743], [1.161, 4.044, 14.167], [9.204, 5.84, 20.054], [7.387, 3.252, 23.367], [3.887, 1.781, 21.978], [9.252, 3.147, 14.976], [3.887, 7.029, 21.98], [7.385, 4.504, 21.784], [2.134, 4.548, 23.744], [7.385, 4.829, 19.545], [9.137, 5.917, 22.268], [7.45, 1.764, 19.619], [0.46, 5.858, 18.162], [5.062, 7.148, 16.585], [3.657, 5.567, 16.315], [4.018, 3.978, 19.672], [9.137, 4.546, 23.74], [2.14, 0.362, 20.108], [9.57, 1.771, 16.535], [5.638, 9.798, 23.74], [0.274, 4.295, 19.525], [9.256, 7.211, 18.392], [3.887, 3.252, 23.368], [7.381, 5.509, 12.147], [3.978, 1.965, 18.717], [4.744, 1.355, 13.15], [3.794, 9.031, 15.975], [7.501, 8.465, 15.093], [6.339, 2.527, 14.92], [9.601, 8.978, 13.568], [5.997, 3.254, 19.768], [2.373, 2.055, 17.232], [1.996, 0.826, 12.483], [9.912, 3.816, 12.073], [3.679, 8.29, 19.363], [0.259, 4.894, 15.837], [7.537, 4.127, 17.685], [7.829, 3.711, 13.129], [0.447, 8.327, 19.118], [6.556, 3.929, 16.194], [0.584, 2.218, 13.429], [6.361, 2.882, 11.86], [8.014, 6.674, 15.15], [9.109, 6.464, 16.584], [2.212, 9.548, 11.606], [4.841, 4.082, 16.676]]}, "structure_after_r2SCAN": {"cell_angstrom": [10.5, 10.5, 29.0], "elements": "O O O O O Si O Si O O O O Si O Si O Si O Si O O O O Si O Si Si Si O Si O O O Si O Si Si O Si Si O O Si O O Si O Si O O O O O O O Si Si O O O O Si O O O O O O Si O O Si O O O O Hf O Hf Hf Hf Hf O O O O O O O Hf O O O O O O Hf O Hf Hf O O O O O O Hf O O O O Hf O Hf O O O Hf O Hf O O O O Hf O O O O O Hf Hf Hf O O Hf Hf O O Hf O Hf Hf Hf O O O Ce O O O O Ce O O O Ce O Ce O Ga Ce O Ga O Ce O", "tags": "11101000101010011001111111101001000111111101001000110011101000000100001011211122222121222121112122121111212211212121222222112212221211111211211211111111111111111111111", "positions_angstrom": [[4.258, 1.81, 10.334], [2.437, 7.948, 10.004], [3.403, 6.26, 11.946], [7.817, 4.798, 7.973], [0.439, 1.352, 15.404], [1.522, 1.25, 6.222], [5.402, 3.393, 7.716], [4.64, 0.647, 6.354], [7.053, 10.086, 12.883], [2.52, 8.545, 5.402], [3.947, 4.712, 9.757], [1.077, 5.396, 6.703], [4.547, 0.48, 9.471], [9.558, 6.74, 7.934], [8.636, 4.002, 6.817], [8.047, 9.825, 10.495], [2.558, 6.871, 13.197], [3.071, 0.876, 6.108], [10.462, 2.067, 8.576], [3.083, 8.37, 13.591], [0.976, 7.28, 12.756], [7.489, 6.66, 9.656], [3.38, 1.57, 15.344], [9.859, 7.377, 12.966], [9.421, 1.043, 9.255], [4.81, 1.3, 14.642], [8.026, 9.515, 14.054], [1.106, 8.886, 6.12], [9.299, 6.227, 13.962], [4.436, 5.568, 5.721], [0.708, 10.421, 5.66], [0.594, 2.876, 9.824], [4.964, 9.688, 5.72], [10.241, 6.297, 6.515], [1.336, 2.779, 5.617], [6.736, 9.548, 11.361], [3.159, 4.843, 11.181], [9.358, 1.096, 12.026], [4.698, 2.338, 11.825], [9.406, 0.208, 10.668], [3.721, 3.614, 12.1], [9.662, 5.103, 9.873], [2.011, 4.146, 6.249], [0.199, 9.732, 10.729], [1.316, 8.785, 7.746], [4.153, 4.334, 8.201], [1.544, 4.789, 11.104], [5.995, 3.208, 6.192], [0.04, 7.7, 5.737], [4.352, 5.691, 7.342], [9.05, 7.261, 11.589], [5.283, 10.342, 15.302], [7.597, 3.036, 6.086], [9.241, 5.176, 5.848], [3.088, 10.236, 9.342], [0.116, 4.144, 10.715], [7.516, 6.8, 11.257], [9.753, 3.099, 7.558], [6.465, 7.972, 11.619], [5.626, 4.54, 5.327], [3.855, 8.33, 7.641], [4.02, 8.399, 6.011], [4.667, 7.1, 5.275], [5.421, 1.825, 5.588], [1.115, 1.322, 7.767], [5.468, 10.099, 10.496], [2.792, 3.655, 7.602], [5.012, 0.698, 7.938], [2.661, 8.774, 8.664], [3.067, 4.83, 5.207], [2.681, 5.851, 14.392], [8.626, 5.834, 8.903], [5.273, 9.142, 17.831], [6.763, 5.033, 14.739], [1.786, 1.905, 23.63], [10.088, 3.194, 17.441], [3.688, 10.256, 19.234], [1.73, 3.204, 19.237], [7.036, 8.303, 23.204], [1.785, 5.717, 22.108], [0.036, 8.304, 23.206], [0.036, 3.052, 23.206], [7.036, 6.83, 21.816], [8.511, 3.092, 19.688], [0.035, 9.554, 21.621], [-0.053, 0.622, 17.774], [0.037, 1.581, 21.816], [5.287, 7.158, 23.63], [0.036, 4.304, 21.623], [4.975, 7.072, 18.468], [8.784, 9.597, 23.577], [2.13, 7.237, 16.644], [1.6, 5.583, 20.072], [2.735, 10.118, 17.345], [8.785, 1.905, 23.629], [5.192, 5.543, 19.961], [3.537, 8.303, 23.207], [7.035, 1.58, 21.815], [6.879, 9.765, 16.748], [5.285, 5.716, 22.108], [1.871, 4.099, 16.528], [7.386, 1.045, 17.543], [3.42, 5.583, 18.292], [8.282, 8.883, 17.754], [1.786, 7.156, 23.632], [8.713, 0.378, 20.015], [5.285, 0.467, 22.105], [8.786, 7.156, 23.631], [6.931, 6.62, 18.511], [8.249, 0.113, 15.225], [3.534, 4.302, 21.624], [-0.056, 10.086, 19.427], [7.035, 9.554, 21.62], [1.733, 6.937, 18.644], [3.534, 9.553, 21.622], [5.448, 0.397, 19.981], [1.783, 9.598, 23.58], [1.785, 0.468, 22.106], [0.036, 6.831, 21.817], [8.786, 0.468, 22.104], [5.286, 1.907, 23.63], [5.285, 4.348, 23.582], [0.859, 3.93, 14.094], [8.875, 5.663, 19.896], [7.036, 3.052, 23.206], [3.536, 1.58, 21.817], [8.933, 3.027, 14.903], [3.535, 6.829, 21.82], [7.034, 4.304, 21.623], [1.783, 4.347, 23.583], [7.061, 4.645, 19.381], [8.786, 5.717, 22.107], [7.11, 1.576, 19.509], [0.127, 5.7, 18.006], [4.755, 6.976, 16.449], [3.364, 5.364, 16.195], [3.702, 3.809, 19.518], [8.785, 4.346, 23.579], [1.79, 0.185, 19.944], [9.228, 1.632, 16.462], [5.286, 9.598, 23.579], [-0.05, 4.131, 19.393], [8.916, 7.055, 18.262], [3.536, 3.052, 23.207], [7.169, 5.456, 12.038], [3.643, 1.798, 18.577], [4.542, 1.225, 13.008], [3.526, 8.843, 15.898], [7.227, 8.34, 14.943], [6.044, 2.378, 14.808], [9.445, 8.855, 13.575], [5.673, 3.078, 19.584], [2.029, 1.888, 17.109], [1.867, 0.711, 12.472], [9.744, 3.729, 12.009], [3.336, 8.135, 19.178], [-0.088, 4.731, 15.767], [7.304, 3.977, 17.514], [7.665, 3.652, 13.036], [0.121, 8.165, 18.948], [6.278, 3.767, 16.055], [0.418, 2.065, 13.344], [6.261, 2.729, 11.784], [7.718, 6.548, 15.003], [8.794, 6.358, 16.443], [2.093, 9.453, 11.57], [4.59, 3.939, 16.634]]}, "run_times": ["melt and quench of 2 cells with the learned potential PET-MAD, 64 runs (167 atoms): 2,063 to 5,001 s each on 4 vCPUs (AMD EPYC, Intel Xeon).", "r²SCAN relaxation, 128 runs (167 atoms): 434 to 13,799 s each on 16 vCPUs (AMD EPYC, Intel Xeon).", "HSE06 single point, 4 runs (167 atoms): 563 to 1,136 s each on 16 vCPUs (AMD EPYC, Intel Xeon)."]}